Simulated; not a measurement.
{"formula": "Mg5Rh4Ir", "space_group": "P4/mmm", "property": "orbital make-up of the electronic states", "method": {"name": "r²SCAN, with Löwdin's projections of the states", "program": "our DFT code", "known_error": "In our tests on 61 crystals, our DFT code and VASP agreed within 0.05 eV on a centre and 1 point on a share nine times in ten, but another choice of orbitals often changes a share by 10 to 60% of itself, and typically moves a centre by 0.1 eV, or by 0.3 for an early metal's d and 0.7 for a metal's p."}, "notes": ["Our DFT code projects the states on free atoms' orbitals, made orthogonal by Löwdin's method, and our own script averages over energy, so counts and shares are approximate.", "A shell's centre is the mean energy of the middle 80% of its filled states, over all its element's atoms, and its marks are the means around their 10% and 90% points. Its count includes its share of the bonds, so a formally empty shell has one too.", "Energies are from the Fermi level, and states are counted down to −12 eV. A shell may have gaps between its marks, so its centre is a mean and needn't be a level. Weight in a distant band can pull a mark far out, and the centre too.", "Densities of states are of both spins, and are converged to about 5%, except beside narrow peaks and in dips. Those at the Fermi level are averaged over about 0.1 eV, so beside a steep edge they take in its tail.", "The rest of the states lies in shells that aren't named, such as most elements' outer s, or in no orbital, as between the atoms. Most metals' empty p shells aren't projected on, so their neighbours' counts and shares take in part of that weight.", "These states are calculated without spin–orbit coupling, which would split Ir 5d."], "structure": {"cell": {"a": 3.089, "c": 15.463}, "sites": [["Mg", "1a", 0, 0, 0], ["Mg", "2g", 0, 0, 0.1999], ["Mg", "2g", 0, 0, 0.3997], ["Rh", "2h", 0.5, 0.5, 0.1003], ["Rh", "2h", 0.5, 0.5, 0.2996], ["Ir", "1d", 0.5, 0.5, 0.5]], "relaxed_in": "r²SCAN", "starting_structure": "a calculated one from the Alexandria database"}, "values": {"filled_shells": {"Rh 4d": {"electrons_per_atom": 8.8, "centre_eV": -1.72, "lower_mark_eV": -3.3, "upper_mark_eV": -0.5}, "Ir 5d": {"electrons_per_atom": 8.6, "centre_eV": -1.93, "lower_mark_eV": -3.7, "upper_mark_eV": -0.5}}, "states_at_the_fermi_level_per_eV_per_atom": 0.52, "mean_states_per_eV_per_atom_in_ranges_from_the_fermi_level": {"−1.5 to 0 eV": 1.5, "−0.3 to 0 eV": 0.8, "0 to 0.3 eV": 0.43, "0 to 1.5 eV": 0.27}, "shares_at_the_fermi_level_percent": {"Rh 4d": 50, "Ir 5d": 19, "the rest": 31}, "states_at_the_fermi_level_per_eV_per_atom_of_its_element": {"Rh 4d": 0.65, "Ir 5d": 0.97}}, "ground_state": {"method": "r²SCAN", "program": "our DFT code", "energy_above_hull_meV_per_atom": 20, "magnetic_order": "none"}, "notes_on_the_results": {"notes": ["Within 1.5 eV of the Fermi level the density of states, per eV and atom and averaged over about 0.1 eV, is highest (2.26) at −0.90 eV. It stays above half of that from −1.68 to −0.28 eV, which reaches beyond those 1.5 eV. Within 1.5 eV of the Fermi level it is lowest (0.13) at +1.30 eV."]}, "run_times": {"this_property": ["Our DFT code, r²SCAN single point with density of states (10 atoms, 432 k-points, 2,205-point k-mesh for the density of states): 16 s on 16 vCPUs (AMD EPYC)."]}}